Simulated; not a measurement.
{"formula": "YNbO4", "space_group": "C2/c", "property": "infrared spectrum", "method": {"name": "r²SCAN, from the harmonic vibrations at Γ and the Born charges", "program": "dft", "known_error": "In our tests of r²SCAN on 200 measured infrared and Raman lines of 41 crystals, half of the frequencies were within 1.6% and nine in ten within 7%, soft ones worst, but no intensity was compared with a measurement."}, "notes": ["By symmetry, the optical modes are 8Ag + 10Bg, seen in Raman spectra alone; and 7Au + 8Bu, seen in infrared spectra alone.", "The lines are at their harmonic, transverse frequencies. Stability away from Γ wasn't calculated. Only some are described one by one, mostly the strongest. Intensities are areas, averaged over directions and for a mole of the formula as it's written. A relative one has the largest as 100, and is null where symmetry forbids the line. Brackets give the direction of the field that is absorbed. Only the main shares of the kinetic energy are given. A line with no motion named may still stretch bonds.", "The remaining notes are on the crystal's structure and ground state.", "In a wide-gap oxide of Ti, V, Nb, Ta, Mo or W, the gap in r²SCAN is typically 0 to 15% below the measured edge of absorption, by our tests."], "caution": "Some of these results are doubtful; see the notes after them.", "structure": {"cell": {"a": 7.084, "b": 10.985, "c": 5.093, "beta": 131.81}, "sites": [["Y", "4e", 0, 0.1285, 0.25], ["Nb", "4e", 0, 0.6081, 0.25], ["O", "8f", 0.1604, 0.2896, 0.6617], ["O", "8f", 0.2469, 0.4675, 0.2017]], "relaxed_in": "r²SCAN", "starting_structure": "a measured one from the Crystallography Open Database"}, "values": {"infrared_active_lines": 15, "strongest_line_cm-1": 584, "its_intensity_km_per_mol": 1494, "total_intensity_km_per_mol": 6668, "highest_polar_longitudinal_frequency_cm-1": 844, "lines": [{"frequency_cm-1": 131, "symmetry": "Ag", "relative_intensity": null, "raman_active": true, "kinetic_energy": "Nb 57%, O 24%, Y 20%"}, {"frequency_cm-1": 148, "symmetry": "Bu (⊥ b)", "relative_intensity": 38, "raman_active": false, "kinetic_energy": "O 84%", "motion": "bends NbO₄ groups"}, {"frequency_cm-1": 245, "symmetry": "Au (∥ b)", "relative_intensity": 33, "raman_active": false, "kinetic_energy": "O 82%, Y 17%", "motion": "bends NbO₄ groups"}, {"frequency_cm-1": 338, "symmetry": "Bu (⊥ b)", "relative_intensity": 25, "raman_active": false, "kinetic_energy": "O 93%", "motion": "turns NbO₄ groups"}, {"frequency_cm-1": 378, "symmetry": "Bu (⊥ b)", "relative_intensity": 21, "raman_active": false, "kinetic_energy": "O 94%", "motion": "turns NbO₄ groups"}, {"frequency_cm-1": 447, "symmetry": "Au (∥ b)", "relative_intensity": 30, "raman_active": false, "kinetic_energy": "O 91%", "motion": "bends NbO₄ groups"}, {"frequency_cm-1": 584, "symmetry": "Bu (⊥ b)", "relative_intensity": 100, "raman_active": false, "kinetic_energy": "O 75%, Nb 25%", "motion": "stretches Nb–O antisymmetrically"}, {"frequency_cm-1": 627, "symmetry": "Au (∥ b)", "relative_intensity": 54, "raman_active": false, "kinetic_energy": "O 91%", "motion": "stretches Nb–O antisymmetrically"}, {"frequency_cm-1": 658, "symmetry": "Bu (⊥ b)", "relative_intensity": 92, "raman_active": false, "kinetic_energy": "O 82%, Nb 18%", "motion": "stretches Nb–O antisymmetrically"}, {"frequency_cm-1": 811, "symmetry": "Ag", "relative_intensity": null, "raman_active": true, "kinetic_energy": "O 95%", "motion": "stretches Nb–O"}], "all_absorbing_lines_cm-1": [148, 172, 173, 214, 228, 245, 280, 338, 378, 447, 535, 584, 627, 658, 790], "their_relative_intensities": [38, 0, 10, 14, 16, 33, 1, 25, 21, 30, 5, 100, 54, 92, 6]}, "ground_state": {"method": "r²SCAN", "program": "dft", "energy_above_hull_meV_per_atom": 0, "magnetic_order": "none"}, "notes_on_the_results": {"notes": ["The second strongest line, at 658 cm⁻¹, is 92% as strong as the strongest, so a small error could make them change places.", "The Born charges, as means over directions and each element's atoms, are 4.26 for Y, 5.45 for Nb and −2.43 for O."]}, "run_times": {"this_property": ["r²SCAN DFPT Γ-point phonons, permittivity and Born charges with their ground state (12 atoms, 75 k-points): 2.4 min on 16 vCPUs (Intel Xeon)."]}}